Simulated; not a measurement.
{"formula": "Rb3NaIrO6", "space_group": "R-3c", "property": "band gap", "method": {"name": "HSE06, without phonons or spin–orbit coupling", "program": "dft", "known_error": "In our one test on a magnet of a 4d or 5d metal HSE06's gap was about 2 eV wider than the measured one, and in 44 magnetic insulators of 3d metals it missed by 0.7 eV on average."}, "notes": ["Whether the gap is direct is judged in the zone of the magnetic cell, which is twice as large as the crystal's primitive cell and folds its bands.", "HSE06 with spin–orbit coupling isn't set up here for magnets.", "Spin–orbit coupling, which is left out, may change this gap.", "An atomic sphere holds only a third to three quarters of a 4d or 5d ion's spin.", "The remaining notes are on the crystal's structure and ground state.", "The magnetic orders were compared without spin–orbit coupling, which is strong on Ir, and can change which is lowest.", "r²SCAN can choose the wrong magnetic order, or give one to a crystal that really has none."], "caution": "Some of these results are doubtful; see the notes after them.", "structure": {"cell": {"a": 10.627, "c": 11.798}, "sites": [["Rb", "18e", 0.3543, 0, 0.25], ["Na", "6a", 0, 0, 0.25], ["Ir", "6b", 0, 0, 0], ["O", "36f", 0.0144, 0.1499, 0.4071]], "relaxed_in": "r²SCAN", "starting_structure": "a guess, made by putting other elements into another crystal's structure, and relaxing or resizing it with learned potentials"}, "values": {"band_gap_eV": 1.3, "gap_type": "indirect", "least_direct_gap_eV": 1.33, "band_gap_with_spin_orbit_eV": null, "sizes_of_the_largest_moments_within_atomic_spheres_μB": {"Ir": 0.46, "O": 0.34}}, "ground_state": {"method": "r²SCAN", "program": "dft", "energy_above_hull_meV_per_atom": 22, "band_gap_eV": 0.08, "band_gap_with_spin_orbit_eV": 0.0, "magnetic_order": "antiferromagnetic"}, "notes_on_the_results": {"notes": ["HSE06 can hold up moments and open a false gap in a compound of a 4d or 5d metal that is really a metal, as many ruthenates and molybdates are."]}, "run_times": {"this_property": ["HSE06 single point with band energies, 2 runs (44 atoms, 12 k-points, spin-polarised): 2.6 min (bands at 6 k-points) and 2.6 min (bands at 5 k-points) on 32 vCPUs (Intel Xeon)."]}}